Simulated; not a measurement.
{"formula": "YInTeO6", "space_group": "P-31c", "property": "spin–orbit splittings at the band edges", "method": {"name": "r²SCAN with spin–orbit coupling", "program": "dft", "known_error": "In our tests on 11 semiconductors with no atom heavier than tellurium, r²SCAN's split-off energies were typically 5% under the measured ones (in Carrier and Wei, arXiv:cond-mat/0403409), while its gaps are usually too narrow, and its spin splittings have had only one test against measurement (Sakano et al., arXiv:1205.3005)."}, "notes": ["The bands, and so the gap, were made self-consistent with spin–orbit coupling, with no atom moved.", "The crystal has an inversion, which with time reversal keeps every level twofold, so no band's spins are split.", "Coordinates of k are in the reciprocal axes of the conventional cell.", "The remaining notes are on the crystal's structure and ground state.", "The gap in r²SCAN is typically 20 to 30% too narrow, by our tests."], "values": {"r²SCAN_gap_without_the_coupling_eV": 3.6, "r²SCAN_gap_with_the_coupling_eV": 3.61, "valence_top_at": "near k = (0.33, 0.33, 0.42)", "conduction_bottom_at": "Γ", "valence_spin_splitting_meV": 0, "valence_spin_splitting_coefficient_α_eV_Å": 0, "conduction_spin_splitting_meV": 0, "conduction_spin_splitting_coefficient_α_eV_Å": 0}, "structure": {"cell": {"a": 5.349, "c": 9.566}, "sites": [["Y", "2b", 0, 0, 0], ["In", "2c", "1/3", "2/3", 0.25], ["Te", "2d", "2/3", "1/3", 0.25], ["O", "12i", 0.0329, 0.3704, 0.6363]], "relaxed_in": "r²SCAN", "starting_structure": "a calculated one from the Alexandria database"}, "ground_state": {"method": "r²SCAN", "program": "dft", "energy_above_hull_meV_per_atom": 34, "magnetic_order": "none"}, "notes_on_the_results": {"notes": ["Without the coupling, neither edge is a threefold level that lies clear of the other bands, so no split-off energy is given."]}, "run_times": {"this_property": ["r²SCAN+SOC single point with band energies (18 atoms, 48 k-points, with a search for the band edges over many further k-points): 11 s on 16 vCPUs (AMD EPYC)."]}}